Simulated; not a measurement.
{"formula": "NiRh5Pt4", "space_group": "P4/mmm", "property": "magnetic ground state among collinear orders", "method": {"name": "r²SCAN", "program": "dft", "known_error": "On metals of V to Ni other than oxides and halides in our tests, it told rightly whether a magnet has a net moment or is an antiferromagnet in 82 of 96, made strong magnets' net moments 14% too large on average, and gave moments to 13 of 22 that have no magnetic order. Its competing phases and elements may have used any of our builds. Put on one zero, their energies agreed within 0.13 meV per atom in nine of ten, but about one magnetic run in fifty ended in another state."}, "notes": ["The moments are spins alone, and a site's is that within a sphere whose radius is about 0.4 of its atom's shortest bond.", "A label such as Rh1 counts that element's sites, in the structure's order.", "The values with spin–orbit coupling rest on a further run, with no atom moved and the spins started along c. All the others leave it out.", "Moments that are too large can reverse the polarisation's sign, as they do in iron.", "In our tests r²SCAN made most magnetic metals' net moments too large, a few by over half. A weak moment can be several times too large, and even a large one may not be real."], "caution": "Some of these results are doubtful; see the notes after them.", "structure": {"cell": {"a": 2.726, "c": 18.984}, "sites": [["Ni", "1a", 0, 0, 0], ["Rh", "1d", 0.5, 0.5, 0.5], ["Rh", "2h", 0.5, 0.5, 0.0885], ["Rh", "2h", 0.5, 0.5, 0.2945], ["Pt", "2g", 0, 0, 0.1922], ["Pt", "2g", 0, 0, 0.3973]], "relaxed_in": "r²SCAN", "starting_structure": "a calculated one from the Alexandria database"}, "values": {"magnetic_order": "ferrimagnetic", "kind_of_order_is_decided_in_this_method": false, "net_moment_μB_per_formula_unit": 0.92, "magnetisation_T": 0.076, "site_moments_μB": {"Ni": 0.91, "Rh1": 0.38, "Rh2": 0.49, "Rh3": -0.52, "Pt1": -0.1, "Pt2": -0.03}, "spin_polarisation_at_fermi_level_percent": -8, "with_spin_orbit": {"sizes_of_spin_moments_μB": {"Ni": 0.9, "Rh": {"from": 0.1, "to": 0.49}}, "net_spin_moment_μB_per_formula_unit": 0.98}, "without_it_on_the_same_k_points": {"sizes_of_spin_moments_μB": {"Ni": 0.92, "Rh": {"from": 0.32, "to": 0.54}}, "net_spin_moment_μB_per_formula_unit": 0.87}, "list_of_orders": [{"order": "the ground state's order (spins opposed in none of the Ni–Ni pairs at 2.73 Å, all of the Rh1–Rh3 pairs at 3.90 Å and all of the Rh2–Rh3 pairs at 3.91 Å)", "energy_meV_per_magnetic_atom": 0}, {"order": "spins opposed in none of the Ni–Ni pairs at 2.73 Å, none of the Rh1–Rh3 pairs at 3.90 Å and all of the Rh2–Rh3 pairs at 3.91 Å", "energy_meV_per_magnetic_atom": 0.1}, {"order": "spins opposed in half of the Ni–Ni pairs at 2.73 Å (0.7 μB on Ni and no moment on Rh)", "energy_meV_per_magnetic_atom": 14.1}]}, "ground_state": {"method": "r²SCAN", "program": "dft", "energy_above_hull_meV_per_atom": 44}, "notes_on_the_results": {"notes": ["By their coarse meshes of k-points, the list's energies can be several meV off.", "The polarisation is averaged over about 0.1 eV, and is negative since it favours the minority spin.", "The magnetic order is undecided, since the lowest states are too close to rank with confidence. One of them has a net moment of 0.4 μB per formula unit, and the values are for another. Spins are parallel out to 3.86 Å, and opposed in all of the Rh2–Rh3 pairs at 3.91 Å and in none of the Rh2–Rh2 pairs at 4.33 Å. That leaves out the Rh atoms with smaller moments.", "This is the lowest state found from 33 collinear starts. The list's distances and energies, per magnetic atom, are from rougher runs with fewer k-points, on the structure relaxed from parallel spins. Some spins of a parallel start turned over by themselves, so there is no relaxed parallel state to compare with. The list leaves out further states, from +14.4 up. The atoms that count as magnetic here are all of the Ni and 4/5 of the Rh."]}}